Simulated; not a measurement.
{"formula": "Cs2SrCu2I6", "space_group": "C2/m", "property": "orbital make-up of the electronic states", "method": {"name": "r²SCAN+rVV10, with Löwdin's projections of the states", "program": "our DFT code", "known_error": "In our tests on 61 crystals, our DFT code and VASP agreed within 0.05 eV on a centre and 1 point on a share nine times in ten, but another choice of orbitals often changes a share by 10 to 60% of itself, and typically moves a centre by 0.1 eV, or by 0.3 for an early metal's d and 0.7 for a metal's p."}, "notes": ["Our DFT code projects the states on free atoms' orbitals, made orthogonal by Löwdin's method, and our own script averages over energy, so counts and shares are approximate.", "A shell's centre is the mean energy of the middle 80% of its filled states, over all its element's atoms, and its marks are the means around their 10% and 90% points. Its count includes its share of the bonds, so a formally empty shell has one too.", "Energies are from the valence-band top, and states are counted down to −12 eV, or −17 for Cs 5p and I 5p. A shell may have gaps between its marks, so its centre is a mean and needn't be a level. Weight in a distant band can pull a mark far out, and the centre too.", "The shares of the highest filled and the lowest empty state are means over any states that are degenerate with them. Those within 0.3 eV can differ, since a flatter band nearby can outweigh that state.", "The empty d shell of Sr is projected on for the shares, and not for the counts.", "The empty d shell of Cs isn't projected on, so the other atoms' shares take in part of that weight.", "The d shell of Sr is wide enough to take in part of the neighbours' states, so its weight in the filled states can be too high.", "These states are calculated without spin–orbit coupling, which would split Cs 5p and I 5p.", "The remaining notes are on the crystal's structure and ground state.", "r²SCAN binds monovalent Cu in halides too weakly against divalent Cu and the metal, by 0.3 to 0.5 eV for each Cu atom in our tests against measurement. So it makes the real CuCl, CuBr and CuI unstable, and halides with less Cu too stable.", "r²SCAN+rVV10 puts Cu's and Ag's filled d levels too high, so such a compound's gap is typically 1 to 2 eV too narrow, and can close."], "caution": "Some of these results are doubtful; see the notes after them.", "structure": {"cell": {"a": 14.75, "b": 8.504, "c": 8.781, "beta": 122.77}, "sites": [["Cs", "4i", 0.2405, 0, 0.7354], ["Sr", "2a", 0, 0, 0], ["Cu", "4i", 0.4574, 0, 0.3185], ["I", "4i", 0.2568, 0, 0.187], ["I", "8j", 0.0474, 0.2504, 0.3116]], "relaxed_in": "r²SCAN+rVV10", "starting_structure": "a calculated one from the Alexandria database"}, "values": {"filled_shells": {"Cs 5p": {"electrons_per_atom": 6.0, "centre_eV": -8.28, "lower_mark_eV": -8.3, "upper_mark_eV": -8.2}, "Cu 3d": {"electrons_per_atom": 9.9, "centre_eV": -1.11, "lower_mark_eV": -2.7, "upper_mark_eV": -0.3}, "I 5p": {"electrons_per_atom": 5.6, "centre_eV": -2.27, "lower_mark_eV": -3.6, "upper_mark_eV": -0.7}}, "shares_within_0.3_eV_of_the_valence_band_top_percent": {"Cu 3d": 59, "I 5p": 38, "Sr 4d": 1, "the rest": 2}, "shares_within_0.3_eV_of_the_conduction_band_bottom_percent": {"I 5p": 13, "Sr 4d": 9, "Cu 3d": 3, "the rest": 74}, "shares_of_the_highest_filled_state_percent": {"Cu 3d": 54, "I 5p": 44, "the rest": 2}, "shares_of_the_lowest_empty_state_percent": {"I 5p": 11, "Cu 3d": 4, "Sr 4d": 4, "the rest": 81}}, "ground_state": {"method": "r²SCAN+rVV10", "program": "our DFT code", "energy_above_hull_meV_per_atom": 68, "magnetic_order": "none"}, "notes_on_the_results": {"notes": ["The highest energy at which Cs 5p holds most of the states is −8.24 eV, and the next band begins 3.50 eV above that.", "The rest of the states lies in shells that aren't named, such as most elements' outer s, or in no orbital, as between the atoms. At the conduction-band bottom it is so large that the named shells are a poor description. Most metals' empty p shells aren't projected on, so their neighbours' counts and shares take in part of that weight.", "The remaining notes are on the crystal's structure and ground state.", "The crystal's relaxation moved far from the starting structure."]}, "run_times": {"this_property": ["Our DFT code, r²SCAN+rVV10 single point with density of states, 2 runs (11 atoms, 4×4×4 k-mesh, 648-point k-mesh for the density of states): 98 s to 1.7 min each on 16 vCPUs (Intel Xeon).", "Of these, the runs added for the analysis of the shells (methods run: r²SCAN+rVV10) used 27 vCPU-minutes.", "Of these, the runs added for the analysis of the band edges (methods run: r²SCAN+rVV10) used 26 vCPU-minutes.", "A calculation may also rest on runs that weren't added for it."]}}